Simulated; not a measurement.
{"formula": "Cu3B7O13Br", "space_group": "F-43c", "property": "infrared spectrum", "method": {"name": "r²SCAN, from the harmonic vibrations at Γ and the Born charges, with those charges from Berry phases, and with the electronic permittivity in HSE06", "program": "dft", "known_error": "In our tests of r²SCAN on 200 measured infrared and Raman lines of 41 crystals, half of the frequencies were within 1.6% and nine in ten within 7%, soft ones worst, but no intensity was compared with a measurement; none of those tests was on a magnet."}, "notes": ["In our tests HSE06's electronic permittivity was 5% below the measured one in MnO, and 7 to 25% below PBEsol+U's in four oxides.", "By symmetry, the optical modes are 4A1 + 10E, seen in Raman spectra alone; 19T2, seen in both Raman and infrared spectra; and 6A2 + 18T1, seen in neither.", "Only a few kinds of bond are examined in naming a mode's motion, so it may also stretch others.", "The magnetic order has less symmetry than the atoms, and the modes are averaged over its domains, so any splitting that it causes is left out.", "The lines are at their harmonic, transverse frequencies. Stability away from Γ wasn't calculated. Intensities are areas, averaged over directions and for a mole of the formula as it's written. A relative one has the largest as 100, and is null where symmetry forbids the line. Only the main shares of the kinetic energy are given.", "The remaining notes are on the crystal's structure and ground state.", "r²SCAN can choose the wrong magnetic order, or give one to a crystal that really has none."], "caution": "Some of these results are doubtful; see the notes after them.", "structure": {"cell": {"a": 11.952}, "sites": [["Cu", "24c", 0, 0.25, 0.25], ["B", "24d", 0.25, 0, 0], ["B", "32e", 0.081, 0.081, 0.081], ["O", "8a", 0, 0, 0], ["O", "96h", 0.0172, 0.0991, 0.1803], ["Br", "8b", 0.25, 0.25, 0.25]], "relaxed_in": "r²SCAN", "starting_structure": "a measured one from the Crystallography Open Database"}, "values": {"infrared_active_lines": 19, "strongest_line_cm-1": 979, "its_intensity_km_per_mol": 7795, "total_intensity_km_per_mol": 21851, "highest_polar_longitudinal_frequency_cm-1": 1275, "lines": [{"frequency_cm-1": 26, "symmetry": "T2", "relative_intensity": 3, "raman_active": true, "kinetic_energy": "Cu 71%, Br 26%"}, {"frequency_cm-1": 76, "symmetry": "E", "relative_intensity": null, "raman_active": true, "kinetic_energy": "Cu 98%"}, {"frequency_cm-1": 92, "symmetry": "T1", "relative_intensity": null, "raman_active": false, "kinetic_energy": "Br 98%"}, {"frequency_cm-1": 118, "symmetry": "T2", "relative_intensity": 0, "raman_active": true, "kinetic_energy": "Br 59%, Cu 27%"}, {"frequency_cm-1": 148, "symmetry": "A2", "relative_intensity": null, "raman_active": false, "kinetic_energy": "Cu 99%"}, {"frequency_cm-1": 184, "symmetry": "T1", "relative_intensity": null, "raman_active": false, "kinetic_energy": "Cu 70%, O 15%"}, {"frequency_cm-1": 197, "symmetry": "T1", "relative_intensity": null, "raman_active": false, "kinetic_energy": "Cu 74%, O 17%"}, {"frequency_cm-1": 199, "symmetry": "T2", "relative_intensity": 0, "raman_active": true, "kinetic_energy": "O 58%, Cu 27%, B 16%"}, {"frequency_cm-1": 221, "symmetry": "T2", "relative_intensity": 3, "raman_active": true, "kinetic_energy": "Cu 67%, O 26%"}, {"frequency_cm-1": 240, "symmetry": "T2", "relative_intensity": 21, "raman_active": true, "kinetic_energy": "O 43%, Cu 37%, B 20%"}, {"frequency_cm-1": 247, "symmetry": "E", "relative_intensity": null, "raman_active": true, "kinetic_energy": "O 82%, B 16%"}, {"frequency_cm-1": 271, "symmetry": "T1", "relative_intensity": null, "raman_active": false, "kinetic_energy": "O 59%, Cu 25%, B 16%"}, {"frequency_cm-1": 296, "symmetry": "T2", "relative_intensity": 0, "raman_active": true, "kinetic_energy": "O 47%, B 29%, Cu 24%"}, {"frequency_cm-1": 335, "symmetry": "T1", "relative_intensity": null, "raman_active": false, "kinetic_energy": "O 72%, Cu 16%"}, {"frequency_cm-1": 353, "symmetry": "T1", "relative_intensity": null, "raman_active": false, "kinetic_energy": "O 93%"}, {"frequency_cm-1": 380, "symmetry": "A1", "relative_intensity": null, "raman_active": true, "kinetic_energy": "O 92%"}, {"frequency_cm-1": 381, "symmetry": "T2", "relative_intensity": 0, "raman_active": true, "kinetic_energy": "O 82%, B 16%"}, {"frequency_cm-1": 400, "symmetry": "T1", "relative_intensity": null, "raman_active": false, "kinetic_energy": "O 62%, B 35%", "motion": "stretches B–O"}, {"frequency_cm-1": 404, "symmetry": "A2", "relative_intensity": null, "raman_active": false, "kinetic_energy": "O 84%, B 16%"}, {"frequency_cm-1": 415, "symmetry": "E", "relative_intensity": null, "raman_active": true, "kinetic_energy": "O 88%"}, {"frequency_cm-1": 447, "symmetry": "T2", "relative_intensity": 8, "raman_active": true, "kinetic_energy": "O 83%"}, {"frequency_cm-1": 463, "symmetry": "E", "relative_intensity": null, "raman_active": true, "kinetic_energy": "O 87%"}, {"frequency_cm-1": 478, "symmetry": "T1", "relative_intensity": null, "raman_active": false, "kinetic_energy": "O 73%, B 25%"}, {"frequency_cm-1": 494, "symmetry": "T2", "relative_intensity": 14, "raman_active": true, "kinetic_energy": "O 69%, B 29%"}, {"frequency_cm-1": 514, "symmetry": "T1", "relative_intensity": null, "raman_active": false, "kinetic_energy": "O 75%, B 25%"}, {"frequency_cm-1": 558, "symmetry": "T1", "relative_intensity": null, "raman_active": false, "kinetic_energy": "O 74%, B 24%"}, {"frequency_cm-1": 577, "symmetry": "T2", "relative_intensity": 0, "raman_active": true, "kinetic_energy": "O 85%"}, {"frequency_cm-1": 594, "symmetry": "A2", "relative_intensity": null, "raman_active": false, "kinetic_energy": "O 78%, B 22%"}, {"frequency_cm-1": 602, "symmetry": "T1", "relative_intensity": null, "raman_active": false, "kinetic_energy": "O 64%, B 33%"}, {"frequency_cm-1": 613, "symmetry": "T2", "relative_intensity": 2, "raman_active": true, "kinetic_energy": "O 71%, B 27%"}, {"frequency_cm-1": 619, "symmetry": "E", "relative_intensity": null, "raman_active": true, "kinetic_energy": "O 77%, B 23%"}, {"frequency_cm-1": 639, "symmetry": "A1", "relative_intensity": null, "raman_active": true, "kinetic_energy": "O 68%, B 32%"}, {"frequency_cm-1": 680, "symmetry": "T2", "relative_intensity": 0, "raman_active": true, "kinetic_energy": "O 74%, B 26%"}, {"frequency_cm-1": 680, "symmetry": "T1", "relative_intensity": null, "raman_active": false, "kinetic_energy": "O 80%, B 20%"}, {"frequency_cm-1": 722, "symmetry": "A2", "relative_intensity": null, "raman_active": false, "kinetic_energy": "O 71%, B 29%"}, {"frequency_cm-1": 743, "symmetry": "E", "relative_intensity": null, "raman_active": true, "kinetic_energy": "O 94%"}, {"frequency_cm-1": 804, "symmetry": "T2", "relative_intensity": 0, "raman_active": true, "kinetic_energy": "O 83%, B 17%"}, {"frequency_cm-1": 819, "symmetry": "T1", "relative_intensity": null, "raman_active": false, "kinetic_energy": "O 87%"}, {"frequency_cm-1": 876, "symmetry": "E", "relative_intensity": null, "raman_active": true, "kinetic_energy": "O 90%"}, {"frequency_cm-1": 886, "symmetry": "T2", "relative_intensity": 22, "raman_active": true, "kinetic_energy": "O 73%, B 27%"}, {"frequency_cm-1": 887, "symmetry": "A1", "relative_intensity": null, "raman_active": true, "kinetic_energy": "O 72%, B 28%"}, {"frequency_cm-1": 926, "symmetry": "A2", "relative_intensity": null, "raman_active": false, "kinetic_energy": "B 77%, O 23%", "motion": "stretches B–O"}, {"frequency_cm-1": 965, "symmetry": "T1", "relative_intensity": null, "raman_active": false, "kinetic_energy": "O 91%", "motion": "stretches B–O"}, {"frequency_cm-1": 967, "symmetry": "T2", "relative_intensity": 15, "raman_active": true, "kinetic_energy": "B 62%, O 38%", "motion": "stretches B–O"}, {"frequency_cm-1": 974, "symmetry": "T1", "relative_intensity": null, "raman_active": false, "kinetic_energy": "B 54%, O 46%", "motion": "stretches B–O"}, {"frequency_cm-1": 979, "symmetry": "T2", "relative_intensity": 100, "raman_active": true, "kinetic_energy": "B 66%, O 34%", "motion": "stretches B–O"}, {"frequency_cm-1": 1001, "symmetry": "E", "relative_intensity": null, "raman_active": true, "kinetic_energy": "B 62%, O 38%", "motion": "stretches B–O"}, {"frequency_cm-1": 1052, "symmetry": "A1", "relative_intensity": null, "raman_active": true, "kinetic_energy": "O 68%, B 32%", "motion": "stretches B–O"}, {"frequency_cm-1": 1055, "symmetry": "T1", "relative_intensity": null, "raman_active": false, "kinetic_energy": "B 61%, O 39%", "motion": "stretches B–O"}, {"frequency_cm-1": 1056, "symmetry": "T2", "relative_intensity": 19, "raman_active": true, "kinetic_energy": "B 59%, O 40%", "motion": "stretches B–O"}, {"frequency_cm-1": 1106, "symmetry": "T2", "relative_intensity": 2, "raman_active": true, "kinetic_energy": "B 75%, O 25%", "motion": "stretches B–O"}, {"frequency_cm-1": 1157, "symmetry": "T1", "relative_intensity": null, "raman_active": false, "kinetic_energy": "B 75%, O 25%", "motion": "stretches B–O"}, {"frequency_cm-1": 1163, "symmetry": "E", "relative_intensity": null, "raman_active": true, "kinetic_energy": "B 91%", "motion": "stretches B–O"}, {"frequency_cm-1": 1167, "symmetry": "A2", "relative_intensity": null, "raman_active": false, "kinetic_energy": "B 56%, O 44%", "motion": "stretches B–O"}, {"frequency_cm-1": 1176, "symmetry": "T2", "relative_intensity": 68, "raman_active": true, "kinetic_energy": "B 80%, O 20%", "motion": "stretches B–O"}, {"frequency_cm-1": 1234, "symmetry": "E", "relative_intensity": null, "raman_active": true, "kinetic_energy": "B 67%, O 33%", "motion": "stretches B–O"}, {"frequency_cm-1": 1249, "symmetry": "T1", "relative_intensity": null, "raman_active": false, "kinetic_energy": "B 74%, O 26%", "motion": "stretches B–O"}]}, "ground_state": {"method": "r²SCAN", "program": "dft", "energy_above_hull_meV_per_atom": 0, "magnetic_order": "antiferromagnetic"}, "notes_on_the_results": {"notes": ["Those differ slightly, which adds to the error of any difference between the runs, and can by itself fail a check.", "The Born charges, as means over directions and each element's atoms, are 2.32 for Cu, 2.57 for B, −1.82 for O and −1.30 for Br. A line's dipole needn't follow from the mean Born charges, since their principal values run from −2.23 to −1.06 for O. A flat surface's strongest phonon polariton, at which the permittivity is −1, lies at 1245 cm⁻¹, and most of its motion is that of lines of higher frequency than the one at 979 cm⁻¹.", "The polar mode at 26 cm⁻¹ is so soft that a small error in the forces would move it far.", "The remaining notes are on the crystal's structure and ground state.", "Without a U, the gap in r²SCAN of a compound with moments on an open d shell can be several times too narrow."]}, "run_times": {"this_property": ["r²SCAN finite-difference Γ-point phonons with their ground state (48 atoms, 4×4×4 k-mesh, spin-polarised): 65 min on 16 vCPUs (Intel Xeon).", "r²SCAN single point with Berry-phase polarisation, 49 runs (48 atoms, 5×5×5 k-mesh, spin-polarised): 65 s to 5.8 min each on 16 vCPUs, summing to 2.0 h.", "HSE06 single point (48 atoms, 3×3×3 k-mesh, spin-polarised): 3.6 min on 16 vCPUs (Intel Xeon).", "HSE06 DFPT permittivity and Born charges with their ground state (48 atoms, 3×3×3 k-mesh, further k-points of its own for the field's response, spin-polarised): 11 min on 32 vCPUs (AMD EPYC).", "r²SCAN finite-difference Γ-point phonons with their ground state (48 atoms, 6×6×6 k-mesh, spin-polarised): 11 h on 16 vCPUs (Intel Xeon).", "Together these used 225 vCPU-hours."]}}